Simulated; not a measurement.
{"formula": "Pb2Mn3O8", "space_group": "C2/m", "property": "magnetic ground state among collinear orders", "method": {"name": "r²SCAN+U+rVV10 (U = 1.7 eV on Mn)", "program": "dft", "known_error": "On oxides and halides with a U in our tests, it told rightly whether a magnet has a net moment or is an antiferromagnet in 158 of 184, missed measured ordered moments by 0.3 μB on average, and gave an order to 10 of 11 that really have none. Its competing phases and elements may have used any of our builds. Put on one zero, their energies agreed within 0.13 meV per atom in nine of ten, but about one magnetic run in fifty ended in another state."}, "notes": ["The moments are spins alone, and a site's is that within a sphere whose radius is about 0.4 of its atom's shortest bond.", "A label such as Mn1 counts that element's sites, in the structure's order.", "The values with spin–orbit coupling rest on a further run, with no atom moved and the spins started along c. All the others leave it out.", "In our tests on oxides, the gap in r²SCAN with a U missed measured ones by 0.5 eV on average, and was about as often too wide as too narrow."], "caution": "Some of these results are doubtful; see the notes after them.", "structure": {"cell": {"a": 12.397, "b": 5.797, "c": 4.986, "beta": 109.56}, "sites": [["Pb", "4i", 0.3003, 0, 0.8361], ["Mn", "2a", 0, 0, 0], ["Mn", "4h", 0, 0.2537, 0.5], ["O", "4i", 0.0842, 0, 0.3987], ["O", "4i", 0.4071, 0, 0.5381], ["O", "8j", 0.0861, 0.2269, 0.89]], "relaxed_in": "r²SCAN+U+rVV10 (U = 1.7 eV on Mn)", "starting_structure": "a calculated one, made by putting other elements into a structure from the Materials Project or the Crystallography Open Database and relaxing it with the learned potential PET-OMat"}, "values": {"magnetic_order": "ferromagnetic", "kind_of_order_is_decided_in_this_method": true, "net_moment_μB_per_formula_unit": 9.0, "magnetisation_T": 0.62, "site_moments_μB": {"Mn1": 2.63, "Mn2": 2.63, "O1": -0.04}, "with_spin_orbit": {"sizes_of_spin_moments_μB": {"Mn": 2.63}, "net_spin_moment_μB_per_formula_unit": 8.99}, "without_it_on_the_same_k_points": {"sizes_of_spin_moments_μB": {"Mn": 2.63}, "net_spin_moment_μB_per_formula_unit": 9.0}, "list_of_orders": [{"order": "parallel spins", "energy_meV_per_magnetic_atom": 0}, {"order": "spins opposed in none of the Mn2–Mn2 pairs at 2.86 Å, none of the Mn1–Mn2 pairs at 2.89 Å, all at 6.03 Å and all of the Mn2–Mn2 pairs at 6.20 Å", "energy_meV_per_magnetic_atom": 0.9}, {"order": "spins opposed in all of the Mn2–Mn2 pairs at 2.86 Å, none of the Mn1–Mn2 pairs at 2.89 Å, half at 6.03 Å and half of the Mn2–Mn2 pairs at 6.20 Å", "energy_meV_per_magnetic_atom": 1.5}]}, "ground_state": {"method": "r²SCAN+U+rVV10", "program": "dft", "energy_above_hull_meV_per_atom": 0}, "notes_on_the_results": {"notes": ["By their coarse meshes of k-points, the list's energies can be several meV off.", "This is the lowest state found from 15 collinear starts. The list's distances and energies, per Mn, are from rougher runs with fewer k-points, on the structure relaxed from parallel spins. With the two compared states relaxed and with the full k-points, the best other state lies 0.9 meV per Mn higher. The list leaves out further states, from +2.7 up."]}}